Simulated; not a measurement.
{"step": "CH3C(O)O* + O* → CH2C(O)O* + OH*", "face": "Ir(111)", "about": "Part of a network of reactions for the thermal atomic layer deposition of Ir on itself. The slab was cut from the crystal at rev-vdW-DF2's lattice (a = 3.859 Å), and is 11.1 Å thick, with its lowest 67% of atoms held. In rev-vdW-DF2's tests of this slab with Cl, CO and an adatom, a finer k-mesh than the energies' moved an energy of adsorption by up to 0.02 eV (1.0%), a wider cell (where the site was the same) by 0.05 eV (2.3%), and more held layers by 0.06 eV (2.9%), where the percentages are of those energies' mean size.", "method": "Plane-wave PAW DFT in our DFT code. rev-vdW-DF2 made the structures and vibrations, from starts that learned potentials proposed, and r²SCAN+rVV10, optB88-vdW and RPBE are single points on those structures. optB88-vdW is close kin to rev-vdW-DF2, so their agreement shows little, and RPBE has no dispersion, so it binds large fragments too weakly. A star marks what is adsorbed. Each fragment is alone in its cell on a clean face, where a film that grows is crowded and rough. Energies are electronic, with no zero-point energy unless they say so. The slab is Ir96, with its lowest 64 atoms held, in a cell of 1.03 nm² by 30 Å, with a dipole correction. Its k-mesh is 2×2 shifted for structures and 3×3 shifted for energies, which are extrapolated from a Gaussian smearing of 0.2 eV. Each energy had a search for lower electronic states. rev-vdW-DF2's also tested for a magnet, and the other methods have spin only where it found one. Wavenumbers are with the slab held still, so by the reduced mass the stretch of a bond to one of its atoms is too low, by up to about half where that atom is much the lighter. Reactants and products are each at their lowest found, and apart, from runs that aren't among those timed here. Atoms count as bonded within 1.22 times the sum of their covalent radii plus 0.1 Å, and hollows of different stacking aren't told apart.", "search": "The learned potential PET-MAD began 18 scans and 40 guesses with the bonds half made, and refined the lowest, which it also tried at 24 other places. Another learned potential climbed from 32 copies of the lowest tops. DFT tried 4 of the lowest paths, and a lower one may exist. Moves between sites and conformers are taken to be faster than the step. One calculator jumped between all these structures, which is the likely cause of any warning on its trajectory's energy.", "known_errors": ["Against 15 barriers of small molecules on Ru, Rh, Ir and NiAl, derived from measurements (three are those of functionals that match molecular beams, one of them RPBE), the mean absolute error was 0.41 eV (46% of the mean size) in rev-vdW-DF2, 0.50 (55%) in r²SCAN+rVV10, 0.35 (39%) in optB88-vdW and 0.16 (18%) in RPBE. On average rev-vdW-DF2 put the 7 from the gas 0.56 eV (77%) too low, the 5 splittings on the surface 0.29 eV (31%) too low and the 3 recombinations 0.28 eV (22%) too high. In rev-vdW-DF2, 29 differences between them of over 0.2 eV (0.87 on average) were 58% off, and 86% had the right sign. So rev-vdW-DF2 missed our pass mark (0.2 eV and 25%, with differences under 50% off and 85% right in sign). RPBE met it. Trends between faces are barely tested. No measured case had a halogen, a precursor or a large ligand, or was on Mo or a silicide.", "A random 162 steps were searched again on PET-MAD alone, about three times as hard and from another seed. In rev-vdW-DF2 its top was over 0.1 eV lower (about 14% of a typical barrier) in 24, and that much higher in 11. Only 10 of the lower ones were converged saddles that lead to the products, and those were at most 0.5 eV lower.", "As a test of the program alone, VASP made r²SCAN+rVV10 single points on the same structures for 1099 steps of smaller fragments without spin. Its barriers differed from our DFT code's by a mean 0.004 eV (0.6% of their mean size), and by at most 0.03."], "outcome": "The top is a saddle that was converged on DFT's forces, with a negative curvature along its mode. DFT relaxations from its two sides gave the structures before and after it. Those could stop at 0.05 eV/Å, so either may be a shelf and no true minimum.", "top_above_the_reactants_eV": {"rev-vdW-DF2": 1.75, "r²SCAN+rVV10": 1.81, "optB88-vdW": 1.76, "RPBE": 1.94, "range": "0.19 eV, 10% of their mean size (0.06 eV without RPBE)"}, "reaction_energy_eV": {"rev-vdW-DF2": 0.66, "r²SCAN+rVV10": 0.55, "optB88-vdW": 0.74, "RPBE": 1.01, "range": "0.46 eV, 62% of their mean size (0.19 eV without RPBE)", "signs": "agree"}, "rates": {"about": "By transition-state theory, at kT/h over the highest in free energy of the top and the two sides, with no tunnelling, diffusion or count of equivalent paths. Where two fragments meet, a constant is per site, and is to be multiplied by both coverages. The adsorbate's atoms vibrate harmonically on a rigid slab, with imaginary modes and those under 50 cm⁻¹ raised to that, which understates the entropy of what is loosely bound.", "°C": [200, 300, 400], "forward": {"rev-vdW-DF2_zero_point_change_to_the_top_eV": -0.08, "rev-vdW-DF2_prefactor_over_the_top_at_300_°C_per_s": "1.0e+12", "log10_rate_constant_per_s": {"rev-vdW-DF2": [-5.8, -2.7, -0.5], "r²SCAN+rVV10": [-6.4, -3.2, -0.9], "optB88-vdW": [-6.0, -2.8, -0.6], "RPBE": [-7.9, -4.4, -1.9], "range": [2.1, 1.7, 1.4], "range_without_RPBE": [0.6, 0.5, 0.4]}}, "backward": {"rev-vdW-DF2_zero_point_change_to_the_top_eV": -0.06, "rev-vdW-DF2_prefactor_over_the_top_at_300_°C_per_s": "1.1e+13", "log10_rate_constant_per_s": {"rev-vdW-DF2": [2.0, 3.9, 5.3], "r²SCAN+rVV10": [0.1, 2.4, 4.0], "optB88-vdW": [2.7, 4.5, 5.8], "RPBE": [3.6, 5.3, 6.5], "range": [3.5, 2.9, 2.5], "range_without_RPBE": [2.6, 2.1, 1.8]}}}, "in_rev-vdW-DF2": {"apart": {"CH3C(O)O*": "O to 1 Ir (×2)", "O*": "O to 3 Ir", "CH2C(O)O*": "C to 1 Ir; O to 1 Ir (×2)", "OH*": "O to 2 Ir"}, "along_the_path": {"before": {"eV_against_the_top_on_the_structures_mesh": -1.82, "parting_C1–H3_Å": 1.1, "forming_H3–O8_Å": 3.8, "bonded": "O to 1 Ir (×2); O to 3 Ir"}, "top": {"eV_against_the_top_on_the_structures_mesh": 0.0, "parting_C1–H3_Å": 2.17, "forming_H3–O8_Å": 1.0, "bonded": "O to 1 Ir (×2); O to 2 Ir"}, "after": {"eV_against_the_top_on_the_structures_mesh": -0.17, "parting_C1–H3_Å": 3.32, "forming_H3–O8_Å": 1.0, "bonded": "O to 1 Ir (×2); O to 2 Ir"}}, "at_the_top": {"bonds_to_the_slab_Å": {"O6–Ir(s)": [2.03], "O7–Ir(s)": [2.02], "O8–Ir(s)": [2.12, 2.16]}, "own_bonds_Å": {"C1–H2": 1.09, "C1–H4": 1.09, "C1–C5": 1.38, "C5–O6": 1.32, "C5–O7": 1.33, "H3–O8": 1.0}, "bader_charge_e": -1.2, "bader_charges_e": {"C1": -0.07, "H2": 0.06, "H3": 0.56, "H4": 0.06, "C5": 1.22, "O6": -1.02, "O7": -1.02, "O8": -0.98}, "work_function_eV": {"clean": 5.75, "with_it": 5.43}, "d_band_centre_of_the_bonded_atoms_when_clean_eV": -2.13, "largest_move_of_a_slab_atom_Å": 0.1, "wavenumbers_cm-1": "69i 99 133 136 209 241 277 351 421 558 579 597 646 678 764 805 951 970 1224 1313 1455 3084 3102 3190", "structure_Å": "C1 0.00 0.00 3.85; H2 -0.48 -0.84 4.35; H3 -1.60 -0.18 2.41; H4 0.11 0.95 4.36; C5 0.62 -0.20 2.64; O6 1.33 0.76 2.08; O7 0.45 -1.37 2.03; O8 -2.21 -0.01 1.63; Ir(s) 1.56 0.92 0.07; Ir(s) 0.24 -1.47 0.03; Ir(s) -2.53 -1.46 0.06; Ir(s) -1.21 0.94 0.01"}}, "run_times": ["a search for a fragment's poses with the learned potential PET-MAD (103 atoms): 243 s on 16 vCPUs (AMD EPYC).", "a search for a step's saddles with the learned potential PET-MAD (104 atoms): 603 s on 16 vCPUs (AMD EPYC).", "rev-vdW-DF2 search for a saddle and its ends in our DFT code, with the learned potential PET-MAD choosing the steps, 2 runs (104 atoms): 972 to 1,167 s each on 16 vCPUs (AMD EPYC).", "rev-vdW-DF2 relaxation of a slab in our DFT code (96 atoms): 58 s on 16 vCPUs (AMD EPYC).", "rev-vdW-DF2 single point on a slab in our DFT code, with a search for lower electronic states, 3 runs (96 to 104 atoms): 37 to 481 s each on 16 vCPUs (AMD EPYC).", "r²SCAN+rVV10 single point on a slab in our DFT code, with a search for lower electronic states, 2 runs (96 to 104 atoms): 235 to 276 s each on 16 vCPUs (AMD EPYC).", "optB88-vdW single point on a slab in our DFT code, with a search for lower electronic states, 2 runs (96 to 104 atoms): 70 to 102 s each on 16 vCPUs (AMD EPYC).", "RPBE single point on a slab in our DFT code, with a search for lower electronic states, 2 runs (96 to 104 atoms): 52 to 79 s each on 16 vCPUs (AMD EPYC).", "searches for saddles and their ends with a learned potential, and not DFT (104 atoms): 31 s on one shared H100.", "rev-vdW-DF2 force constants of an adsorbate by finite differences in our DFT code, 2 runs (104 atoms): 513 to 543 s each on 16 vCPUs (AMD EPYC)."]}